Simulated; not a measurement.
{"fragment": "CH3O", "formula": "CH3O", "covered_by": "(EtCp)*, 3 in the cell, or 1.8 a nm²", "abbreviations": {"EtCp": "ethylcyclopentadienyl, C7H9"}, "face": "Ru(10-15)", "about": "Part of a network of reactions for the thermal atomic layer deposition of Ru on itself. The slab was cut from the crystal at rev-vdW-DF2's lattice (a = 2.711, c = 4.276 Å), and is 7.2 Å thick, with its lowest 50% of atoms held. It has narrow (0001) terraces, between steps of both close-packed sorts. In rev-vdW-DF2's tests of this slab with Cl, CO and an adatom, a finer k-mesh than the energies' moved an energy of adsorption by up to 0.01 eV (0.6%), a wider cell (where the site was the same) by 0.01 eV (0.6%), and more held layers by 0.13 eV (7.0%), where the percentages are of those energies' mean size.", "method": "Plane-wave PAW DFT in our DFT code. rev-vdW-DF2 made the structures and vibrations, from starts that learned potentials proposed, and r²SCAN+rVV10, optB88-vdW and RPBE are single points on those structures. optB88-vdW is close kin to rev-vdW-DF2, so their agreement shows little. RPBE has no dispersion, so it binds large fragments too weakly, to the slab and to each other. A star marks what is adsorbed. Energies are electronic, with no zero-point energy unless they say so. PET-MAD ran with D3 dispersion. The slab is Ru100, with its lowest 50 atoms held, in a cell of 1.69 nm² by 25 Å, with a dipole correction. Its k-mesh is 2×2 shifted for structures and 2×2 shifted for energies, which are extrapolated from a Gaussian smearing of 0.2 eV. Each energy had a search for lower electronic states. rev-vdW-DF2's also tested for a magnet, and the other methods have spin only where it found one. In a bond or a structure the slab's atoms are marked (s) and the layer's (l), and z is from the slab's highest atom under the layer alone. Atoms count as bonded within 1.22 times the sum of their covalent radii plus 0.1 Å, and hollows of different stacking aren't told apart. Wavenumbers are with the slab held still, so by the reduced mass the stretch of a bond to one of its atoms is too low, by up to about half where that atom is much the lighter. The layer is held still too, so the stretch of a heavy atom's bond to one of its light atoms can be several times too low. The layer's copies are spectators, and whatever the equation names is added to them. Every structure has that same count, which stay whole on the slab but are arranged anew, and its energy is taken against the layer alone, as its own search arranged it, which needn't be the lowest way. What is added can squeeze the spectators into the rest of a small cell, which can cost more than on a wide face at this coverage. Only a metal atom that is added, bare or in a complex, may bond to spectators, and not if one of its ligands is their like. Any other bond to one counts as another species, and so as another step. Whether such a layer would form, or last at a process's temperature, isn't tested here.", "the_layer_alone_in_rev-vdW-DF2": {"copies_by_their_bonds": {"C to 1 Ru (×4)": 2, "C to 1 Ru (×5)": 1}}, "known_errors": ["Against 9 binding energies of H, O and small molecules on Ru, Rh and Ir, derived from measurements, the mean absolute error was 0.33 eV (29% of the mean size) in rev-vdW-DF2, 0.49 (43%) in r²SCAN+rVV10, 0.33 (29%) in optB88-vdW and 0.29 (25%) in RPBE. In rev-vdW-DF2, all of them were too strong. RPBE's error is mostly that of NH₃ and two alkanes, which it binds too weakly or not at all. In rev-vdW-DF2, 7 differences between them of over 0.2 eV (0.61 on average) were 25% off, and 100% had the right sign. So rev-vdW-DF2 missed our pass mark (0.2 eV and 25%, with differences under 50% off and 85% right in sign). Trends between faces are barely tested. No measured case had a halogen, a precursor or a large ligand, or was on Mo or a compound.", "That check is of clean faces. Among spectators only two values were checked, water's binding among O on Ru and CO's barrier to burning among O on Rh (with 0.44 of a layer, against the measured 0.5), and the mean absolute error was 0.18 eV (20% of the mean size) in rev-vdW-DF2, 0.33 (37%) in r²SCAN+rVV10, 0.18 (21%) in optB88-vdW and 0.27 (30%) in RPBE. These are too few for a pass.", "A lower arrangement may exist. A fragment that is no step's reactant has seldom had such a start.", "Of 161 random states and tops on covered faces, a search twice as long from another seed found one lower by over 0.1 eV for 29 (18%), by 1.12 eV at most, and only a higher one for 25. It found one for 1 of the 2 that had none.", "In 14 random cases with no spin in the narrower cells, VASP's r²SCAN+rVV10 gave the saddles' heights over their two ends within 0.008 eV of this program's on average (1.0% of their mean size), and 0.04 eV at worst."], "search": "The learned potential PET-MAD relaxed 66 starts, and then 32 changes to the lowest. Some were set aside, as it bonded to a spectator (2 starts); it broke up (1 start). Another learned potential relaxed the lowest again. DFT relaxed 4 of the proposed structures.", "reaction": "CH4(g) + H2O(g) → CH3O* + 1.5 H2(g)", "its_energy_eV": {"covered": {"rev-vdW-DF2": 0.06, "r²SCAN+rVV10": 0.03, "optB88-vdW": -0.02, "RPBE": 0.86, "range": "0.88 eV, 363% of their mean size (0.08 eV without RPBE)", "signs": "too near zero to tell"}, "clean": {"rev-vdW-DF2": -0.03, "r²SCAN+rVV10": -0.05, "optB88-vdW": -0.11, "RPBE": 0.65}}, "rise_from_the_clean_face_eV": {"rev-vdW-DF2": 0.09, "r²SCAN+rVV10": 0.08, "optB88-vdW": 0.09, "RPBE": 0.21, "range": "0.13 eV, 111% of their mean size (0.01 eV without RPBE)", "signs": "agree"}, "in_rev-vdW-DF2": {"bonded": "O to 2 Ru", "bonded_on_the_clean_face": "O to 2 Ru", "bonds_to_the_slab_Å": {"O5–Ru(s)": [2.08, 2.08]}, "own_bonds_Å": {"C1–H2": 1.1, "C1–H3": 1.1, "C1–H4": 1.1, "C1–O5": 1.43}, "bader_charge_e": -0.51, "bader_charges_e": {"C1": 0.49, "H2": 0.0, "H3": 0.01, "H4": 0.01, "O5": -1.02}, "work_function_eV": {"the_layer_alone": 3.8, "with_it": 3.66}, "wavenumbers_cm-1": "68 116 126 192 320 347 983 1117 1126 1401 1422 1427 2889 2957 2970", "to_the_nearest_spectators_Å": ["H4–H(l) 2.64", "H2–H(l) 2.68", "O5–H(l) 2.89"], "structure_Å": "C1 0.00 0.00 2.71; H2 0.22 -0.90 3.31; H3 -0.61 0.70 3.31; H4 0.95 0.49 2.43; O5 -0.74 -0.39 1.55; Ru(s) -1.28 0.91 0.02; Ru(s) 0.06 -1.54 0.01; H(l) 2.84 2.21 1.75; H(l) 1.85 -2.83 2.42; H(l) -2.27 -2.84 1.63"}, "notes": ["Some of the clean face's values are from a cell of another width."], "run_times": ["a search for a fragment's layers with the learned potential PET-MAD (260 atoms): 8,901 s on 16 vCPUs (AMD EPYC).", "anneals by molecular dynamics, and relaxations with a learned potential, and not DFT (148 atoms): 145 s on one shared H100.", "relaxations with a learned potential, and not DFT, 2 runs (148 to 153 atoms): 2 s each on one shared H100.", "rev-vdW-DF2 relaxation of a slab in our DFT code, 8 runs (148 to 153 atoms): 313 to 1,603 s each on 16 vCPUs (AMD EPYC, Intel Xeon).", "rev-vdW-DF2 single point on a slab in our DFT code, with a search for lower electronic states, 4 runs (148 to 153 atoms): 83 to 1,580 s each on 16 vCPUs (AMD EPYC, Intel Xeon).", "a search for a fragment's poses with the learned potential PET-MAD (105 atoms): 179 s on 16 vCPUs (AMD EPYC).", "a search for a fragment's poses among spectators with the learned potential PET-MAD (153 atoms): 701 s on 16 vCPUs (AMD EPYC).", "r²SCAN+rVV10 single point on a slab in our DFT code, with a search for lower electronic states, 2 runs (148 to 153 atoms): 333 to 459 s each on 16 vCPUs (AMD EPYC, Intel Xeon).", "optB88-vdW single point on a slab in our DFT code, with a search for lower electronic states, 2 runs (148 to 153 atoms): 167 to 184 s each on 16 vCPUs (Intel Xeon).", "RPBE single point on a slab in our DFT code, with a search for lower electronic states, 2 runs (148 to 153 atoms): 64 to 281 s each on 16 vCPUs (AMD EPYC, Intel Xeon).", "rev-vdW-DF2 force constants of an adsorbate by finite differences in our DFT code (153 atoms): 3,586 s on 16 vCPUs (Intel Xeon)."]}